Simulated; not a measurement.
{"material": "amorphous Al₅₀Si₅₀ oxide", "family": "silicate glasses and oxynitrides", "design": {"base": "Si", "second": "Al", "second_percent": 50, "third": null, "third_percent": 0, "fourth": null, "fourth_percent": 0, "nitrogen": 0}, "nominal_atomic_percent": {"Al": 18.18, "O": 63.64, "Si": 18.18}, "method": "One cell of this glass, which learned potentials quenched from the melt and DFT then relaxed. One cell's values scatter about the glass's. Springs kept the hot anions from pairing. So fast a quench leaves more disorder than a real glass has, and the composition may really crystallise or unmix. VASP then calculated the cells in r²SCAN+rVV10 at one k-point, without spin. A cell counts as relaxed if no force is over 0.15 eV/Å. A learned potential proposes how the ions follow a strain or a field, and directions in which it slides are pinned. That can leave one cell's modulus a fifth too high. The moduli are Voigt's averages, an upper bound. Neighbours are counted within 1.32 times the cation's usual distance to its three nearest anions, and their means are over the cations. The mean bond length averages each kind of bond's median. The formation energy is from the elements' crystals and molecules, whose runs had their own cutoff and k-meshes, with no correction. The electrons' responses are plain r²SCAN's. The spectrum is of independent electrons on a finer mesh, with the empty bands raised by HSE06's shift. Tauc's line is fitted where α is 30,000 to 200,000 per cm, and no gap is given where it ends well below the cells' lowest transitions. The index is at 633 nm, from ε∞ in a finite field, with that spectrum's dispersion.", "check_against_measurements": {"summary": "Against measurements on dense films and bulk glasses of oxides and oxynitrides, this method's mean error, and its root-mean-square error in a change, were: density 1% low and 5% (45 cases); Young's modulus 18% low and 21% (29 cases); index 1% high and 3% (34 cases); dielectric constant κ 3% low and 37% (76 cases); Tauc gap 13% low and 23% (31 cases, and 1 with no value). Over amorphous materials of all sorts, they were 1% high and 2% for 50 bond lengths, and 1% high and 13% for 53 coordination numbers. No formation energy or thermal conductivity was compared.", "properties": {"density": {"bar": "met", "least_change_taken_as_resolved": "12%"}, "Young's modulus": {"bar": "missed, with an error in a change of 21% (23% among films), against a bar of 11% and 64% for predicting no change", "least_change_taken_as_resolved": "26%"}, "refractive index": {"bar": "missed, with an error in a change of 4.1% among films, against a bar of 3.5% and 19% for predicting no change", "least_change_taken_as_resolved": "7%"}, "dielectric constant κ": {"bar": "missed, with an error in a change of 37% (45% among films), against a bar of 15% and 90% for predicting no change", "least_change_taken_as_resolved": "57%"}, "Tauc gap": {"bar": "missed, with an error in a change of 23%, against a bar of 9% and 39% for predicting no change", "least_change_taken_as_resolved": "26%"}, "mean bond length": {"bar": "missed, with an error in a change of 2.7% among films, against a bar of 2% and 22% for predicting no change", "least_change_taken_as_resolved": "4%"}, "mean coordination number": {"bar": "missed, with an error in a change of 13% (15% among films), against a bar of 10% and 69% for predicting no change", "least_change_taken_as_resolved": "17%"}}}, "atoms_in_the_cell": {"Al": 18, "O": 63, "Si": 18}, "density_g_per_cm3": 2.616, "youngs_modulus_gpa": 87.491, "mean_coordination": 4.139, "mean_bond_length_angstrom": 1.712, "formation_energy_ev_per_atom": -3.031, "static_dielectric_constant": 5.885, "refractive_index": 1.562, "tauc_gap_ev": 6.055, "bulk_modulus_gpa": 61.807, "shear_modulus_gpa": 34.607, "electronic_dielectric_constant": 2.408, "hse06_gap_between_levels_at_gamma_ev": 5.154, "failures": [], "structure_from_the_learned_potential": {"cubic_cell_side_angstrom": 10.85, "positions_angstrom": {"Al": [[2.222, 0.766, 5.184], [10.121, 3.681, 8.485], [3.888, 7.675, 3.229], [0.357, 0.786, 2.781], [3.266, 1.689, 0.582], [2.06, 6.284, 4.131], [8.783, 4.17, 0.278], [0.763, 0.848, 8.146], [8.249, 9.507, 5.796], [7.064, 3.296, 9.373], [3.632, 6.146, 10.26], [9.074, 3.183, 3.457], [1.273, 3.542, 3.819], [7.42, 9.603, 0.371], [2.7, 4.656, 1.647], [4.048, 10.194, 1.53], [4.17, 2.493, 3.201], [1.037, 10.269, 0.018]], "O": [[3.228, 6.136, 2.76], [3.821, 7.872, 10.431], [10.234, 5.603, 0.337], [10.084, 8.3, 7.818], [0.132, 10.265, 9.251], [5.913, 8.305, 8.925], [7.549, 8.206, 1.335], [5.854, 4.016, 8.474], [0.722, 10.074, 3.285], [6.439, 5.887, 1.899], [10.231, 4.127, 6.879], [3.031, 9.031, 2.459], [9.72, 6.922, 2.612], [4.435, 1.7, 10.125], [4.396, 5.001, 0.583], [1.423, 4.913, 5.008], [2.064, 5.741, 0.208], [7.18, 8.491, 6.65], [5.416, 8.229, 2.794], [9.069, 4.412, 2.112], [2.939, 3.72, 3.243], [2.079, 1.117, 9.217], [3.95, 1.544, 7.474], [0.839, 4.873, 2.446], [0.418, 6.412, 6.484], [10.43, 3.599, 4.43], [2.363, 3.059, 0.92], [3.748, 1.897, 4.931], [6.041, 1.98, 6.031], [7.614, 0.063, 5.024], [0.011, 0.553, 0.97], [5.738, 6.29, 7.091], [4.148, 1.034, 2.147], [5.461, 9.774, 0.305], [4.534, 8.616, 6.772], [4.328, 4.038, 6.461], [0.841, 6.865, 9.125], [1.398, 1.7, 3.82], [5.425, 3.426, 2.415], [9.272, 2.514, 0.252], [7.496, 7.194, 3.853], [8.947, 10.532, 7.546], [2.943, 10.036, 5.242], [1.149, 0.876, 6.51], [3.23, 7.443, 4.928], [4.024, 10.183, 8.961], [8.545, 2.005, 6.439], [9.475, 5.841, 4.897], [10.135, 1.851, 8.445], [0.865, 8.793, 0.945], [9.398, 8.59, 4.872], [6.932, 3.952, 0.262], [0.614, 4.214, 9.399], [8.486, 9.328, 9.847], [9.648, 1.647, 2.69], [1.11, 7.539, 3.419], [8.644, 4.202, 9.319], [7.598, 2.639, 4.084], [3.747, 5.608, 8.632], [8.088, 0.219, 1.017], [1.893, 8.402, 7.144], [2.66, 10.797, 0.533], [7.51, 1.659, 8.888]], "Si": [[7.432, 1.632, 5.307], [0.743, 5.605, 10.128], [4.545, 2.438, 6.284], [3.098, 8.678, 6.063], [0.633, 7.468, 7.618], [9.316, 1.196, 1.1], [9.088, 7.204, 4.131], [6.752, 7.388, 2.436], [10.681, 5.04, 5.676], [10.283, 5.561, 2.017], [9.572, 9.5, 8.735], [4.901, 5.014, 7.682], [5.875, 7.896, 7.318], [4.759, 9.012, 9.809], [1.318, 8.815, 2.496], [3.68, 0.932, 8.933], [5.781, 4.535, 1.334], [8.675, 1.31, 7.862]]}}, "structure_relaxed_by_dft": {"cubic_cell_side_angstrom": 10.826, "positions_angstrom": {"Al": [[2.218, 0.776, 5.179], [10.099, 3.671, 8.473], [3.888, 7.65, 3.22], [0.33, 0.757, 2.797], [3.233, 1.672, 0.569], [2.079, 6.261, 4.176], [8.764, 4.163, 0.272], [0.774, 0.864, 8.151], [8.249, 9.512, 5.803], [7.035, 3.283, 9.354], [3.619, 6.139, 10.252], [9.045, 3.184, 3.452], [1.263, 3.518, 3.797], [7.395, 9.589, 0.356], [2.689, 4.644, 1.652], [4.03, 10.155, 1.533], [4.161, 2.472, 3.188], [1.018, 10.206, 0.04]], "O": [[3.214, 6.112, 2.772], [3.789, 7.867, 10.429], [10.209, 5.584, 0.328], [10.094, 8.286, 7.789], [0.143, 10.249, 9.236], [5.893, 8.262, 8.921], [7.548, 8.181, 1.302], [5.835, 4.019, 8.455], [0.695, 10.024, 3.297], [6.442, 5.87, 1.918], [10.204, 4.181, 6.89], [3.007, 8.996, 2.462], [9.699, 6.926, 2.592], [4.444, 1.684, 10.122], [4.389, 5.006, 0.592], [1.439, 4.864, 5.004], [2.055, 5.736, 0.221], [7.214, 8.47, 6.669], [5.402, 8.229, 2.753], [9.042, 4.405, 2.108], [2.926, 3.692, 3.225], [2.094, 1.148, 9.205], [3.963, 1.544, 7.455], [0.826, 4.842, 2.436], [0.474, 6.432, 6.41], [10.397, 3.599, 4.432], [2.353, 3.061, 0.894], [3.733, 1.894, 4.916], [6.03, 2.024, 6.019], [7.565, 0.063, 5.016], [10.82, 0.517, 0.986], [5.724, 6.285, 7.065], [4.116, 1.019, 2.143], [5.448, 9.753, 0.305], [4.571, 8.638, 6.742], [4.285, 4.05, 6.447], [0.846, 6.826, 9.084], [1.377, 1.684, 3.818], [5.418, 3.407, 2.414], [9.272, 2.512, 0.252], [7.487, 7.223, 3.845], [8.943, 10.508, 7.503], [2.932, 10.025, 5.227], [1.16, 0.896, 6.515], [3.256, 7.431, 4.932], [4.018, 10.161, 8.934], [8.538, 2.004, 6.404], [9.464, 5.847, 4.873], [10.111, 1.848, 8.422], [0.842, 8.73, 0.961], [9.402, 8.603, 4.87], [6.914, 3.944, 0.26], [0.62, 4.179, 9.394], [8.468, 9.321, 9.811], [9.618, 1.646, 2.693], [1.104, 7.494, 3.458], [8.617, 4.178, 9.293], [7.561, 2.649, 4.062], [3.731, 5.617, 8.618], [8.046, 0.228, 1.017], [1.939, 8.392, 7.158], [2.64, 10.749, 0.527], [7.483, 1.649, 8.85]], "Si": [[7.403, 1.64, 5.286], [0.746, 5.58, 10.104], [4.526, 2.453, 6.266], [3.124, 8.676, 6.055], [0.665, 7.455, 7.583], [9.288, 1.194, 1.1], [9.084, 7.221, 4.12], [6.749, 7.384, 2.419], [10.667, 5.033, 5.649], [10.256, 5.553, 2.011], [9.563, 9.48, 8.704], [4.881, 5.016, 7.661], [5.888, 7.886, 7.306], [4.74, 8.992, 9.791], [1.302, 8.764, 2.515], [3.691, 0.938, 8.914], [5.772, 4.525, 1.339], [8.656, 1.309, 7.829]]}}, "run_times": ["melt and quench on the learned potential PET-MAD-S 1.6, 6 runs (99 atoms): 3,460 to 7,322 s each on 4 vCPUs (AMD EPYC, Intel Xeon).", "r²SCAN+rVV10 relaxation in VASP, 6 runs (99 atoms): 212 to 810 s each on 16 vCPUs (AMD EPYC, Intel Xeon).", "r²SCAN response to a field in VASP, 4 runs (99 atoms): 563 to 975 s each on 16 vCPUs (AMD EPYC, Intel Xeon).", "r²SCAN+rVV10 force constants in VASP, 4 runs (99 atoms): 363 to 552 s each on 16 vCPUs (AMD EPYC, Intel Xeon).", "r²SCAN+rVV10 elastic constants in VASP, 6 runs (99 atoms): 612 to 950 s each on 16 vCPUs (AMD EPYC, Intel Xeon).", "HSE06 levels in VASP, 4 runs (99 atoms): 80 to 132 s each on 16 vCPUs (AMD EPYC, Intel Xeon).", "r²SCAN optical spectrum in VASP, 4 runs (99 atoms): 340 to 632 s each on 16 vCPUs (AMD EPYC, Intel Xeon)."]}